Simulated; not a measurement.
{"reaction": "[Te(C₃H₂O₄)(OH)₅]⁻ + C₃H₄O₄ ⇌ [TeO(C₃H₃O₄)₂(OH)₃]⁻ + H₂O", "what": "Exchange of hydroxide, oxide or water for C₃H₄O₄, to give Te(VI) with 2 × malonate, at a net charge of −1", "ligand": {"name": "malonate", "as_a_neutral_molecule": "C₃H₄O₄", "SMILES_without_its_movable_protons,_and_with_its_donors_numbered": "[O-:1]C(=[O:2])CC([O-:3])=[O:4]"}, "about": "An equilibrium in water at 25 °C and infinite dilution, of the sort that decides what wet etches, cleans and polishes dissolve and keep in solution. A complex here has one central atom, and is given in its lowest form found, with whatever number of bound waters that has. Ions and ligands are crossed to fill series, so many of these species would really precipitate, polymerise or react further, or form too slowly to be seen, and none of that is considered.", "series": ["Exchange of hydroxide, oxide or water for C₃H₄O₄, to give M(VI) with 2 × malonate, at a net charge of −1", "Exchange of hydroxide, oxide or water for L, with a charge of 0, to give Te(VI) with 2 × L, at a net charge of −1", "Exchange of hydroxide, oxide or water for C₃H₄O₄, to give Te(VI) with n × malonate, at a net charge of −1", "Exchange of hydroxide, oxide or water for C₃H₄O₄, to give Te(VI) with 2 × malonate, at a net charge of q"], "method": {"solvent": "There are two models of the water, both inside a continuum. The fuller one gives each solute 12 explicit outer waters, beyond any that are bound to its centre. The other has no outer waters. The continuum has no hydrogen bonds, and hydrates small or highly charged ions too weakly, so without outer waters a reaction that neutralises charge is often too favourable by many powers of ten.", "structures": "The learned potential OrbMol-v2, with a cheap continuum and corrections from DFT, searched the number of bound waters, the donors, the protons' places, the shape and the conformation. The lowest forms were then relaxed in B3LYP-D4 by PySCF, in C-PCM water with SMD's radii, with def2-SVP on H to F, def2-TZVP on heavier atoms (less the main groups' f functions), and diffuse functions on N, chalcogens and halogens. They were ranked by their free energy in ωB97M-V, the main method, less 8 kJ/mol for each bound water, which is our estimate of its gain from outer waters. The lowest was given outer waters, as were any close second and any likely form with one or two more bound waters, which may last only among outer ones. The lowest of those was then taken, by that method and the potential's vibrations, or by DFT's own where those were in doubt. It's used in every method. The model with no outer waters uses the form from which that cluster was begun, which needn't be its own lowest. Except under its clusters, a species is described below as it is with no outer waters.", "outer_waters": "The learned potential searched about 250 arrangements of the outer waters on that form, and B3LYP-D4 relaxed the whole of the likeliest cluster in which the solute keeps its protons and ligands. Its vibrations are from one-sided differences of DFT's forces, less the potential's estimate of their anharmonic error. A solute X has the chemical potential of X(H₂O)₁₂, less that of (H₂O)₁₂ at a twelfth of the liquid's concentration. One minimum so stands for the liquid's many arrangements. Bound waters may come off as it relaxes, which leaves more than 12 outer ones, and those further ones are subtracted at water's own chemical potential. The solute's conformation isn't searched again among the waters, so it may keep an inner hydrogen bond that they would really open. A free ligand, or an ion with only water's ligands, usually has the mean of two or three independent searches. Any CCSD(T) value with outer waters is ωB97M-V's, plus what CCSD(T) changes in the reaction without them, in which each proton is for this counted as H₃O⁺ less H₂O. There is none if a species has another form among the waters.", "free_energies": "All methods share the terms for nuclear motion: a rigid rotor with B3LYP-D4's unscaled harmonic vibrations, from differences of its forces, with Grimme's free-rotor entropy for modes under about 100 cm⁻¹. Small imaginary wavenumbers, which waters' nearly free turns often give, count as real. The terms include the spin's multiplicity and the symmetry number, which for a complex and its clusters is that of its donors on the nearest ideal polyhedron, halved if it's chiral and its ligand isn't. A linear complex has the whole molecule's, if that is larger. Other forms, conformers and orbital degeneracy aren't counted. Solutes are at 1 mol/L, and water is the pure liquid.", "open_forms": "Where one of the free ligand's lowest forms was closed by a hydrogen bond from an acidic OH, its open conformers were searched too, and the lowest was also given outer waters, unless it lay far higher.", "energies": "Final energies are single points by PySCF, in the def2-TZVPD basis with density fitting, in SMD's continuum of water at 25 °C, with SMD18's radii for Br and I and at least 2 Å for each metal. Elements past Kr have def2's scalar-relativistic core potentials, and there is no other relativity, no spin–orbit coupling and no counterpoise correction. The second continuum is C-PCM, with 1.2 times the van der Waals radii (1.32 Å for H, and at least 2.4 Å for metals) and no surface tensions. The values in a vacuum are on the same structures. There most ions with two or more negative charges don't bind their last electrons, which only the basis holds in.", "water": "With outer waters, a water molecule's chemical potential is the step from (H₂O)₁₂ to (H₂O)₁₃, by the means of about 16 searches of each. Without them, it's that of one molecule in the continuum, at 55.34 mol/L.", "properties": "Charges, spins and Wiberg's bond orders are of ωB97M-V's orbitals in SMD, in intrinsic atomic orbitals that are built on the free atoms' Hartree–Fock orbitals. The frontier levels are that calculation's too, where the lowest empty one is often a diffuse state, and the dipole is about the centre of mass.", "tests": "Of 464 species that were searched again with twice the starts, 13 came out over 14 kJ/mol lower with outer waters, which is 2.5 powers of ten in a constant, and 13 as much higher. The largest fall was 25 kJ/mol. Of 925 searches of outer waters on ions that had several, 1 ended over 25 kJ/mol above their middle one, or the lower of two. Such a stray is left out, but wouldn't be noticed in a complex with a ligand, which nearly always has only one. In 189 reactions with no outer waters, ωB97M-V/def2-QZVPPD was 2.9 kJ/mol from the main method on average (4.2% of their free energies' mean size). In 189 reactions with no outer waters, ωB97M-V by Psi4 was 0.9 kJ/mol from the main method on average (1.3% of their free energies' mean size).", "runs": "The runs below include those on rival forms, whose warnings needn't apply to the forms that are used."}, "results": [{"model": "with 12 outer waters", "equation": "[Te(C₃H₂O₄)(OH)₅]⁻ + C₃H₄O₄ ⇌ [TeO(C₃H₃O₄)₂(OH)₃]⁻ + H₂O", "known_error": "We found too few measured constants of this sort to check it. As a rough guide, this is the check of our binding constants. Against 553 binding constants that were measured, or follow from measured constants, ωB97M-V's values with 12 outer waters were 2.5 powers of ten off on average (50% of their mean size), with a mean error of +1.8.", "scatter": "Independent searches of one solute's outer waters scatter by about 6 kJ/mol, which here is a standard deviation of about 1.5 in the value.", "log₁₀ K of exchange": {"ωB97M-V": -3.7, "PBE0-D3(BJ)": -4.2, "r²SCAN-D4": -3.9}, "agreement": "The 3 methods agree in sign, and span 0.5, or 14% of ωB97M-V's value. They share the structures and the model of the water, whose errors aren't in that spread."}, {"model": "with no outer waters", "equation": "[Te(C₃H₂O₄)(OH)₅]⁻ + C₃H₄O₄ ⇌ [TeO(C₃H₃O₄)₂(OH)₃]⁻ + H₂O", "known_error": "We found too few measured constants of this sort to check it. As a rough guide, this is the check of our binding constants. Against 553 binding constants that were measured, or follow from measured constants, ωB97M-V's values with no outer waters were 9.3 powers of ten off on average (185% of their mean size), with a mean error of +9.3.", "log₁₀ K of exchange": {"ωB97M-V": -5.2, "PBE0-D3(BJ)": -5.1, "r²SCAN-D4": -4.5, "LC-ωPBE-D3(BJ)": -6.0}, "agreement": "The 4 methods agree in sign, and span 1.5, or 29% of ωB97M-V's value. They share the structures and the model of the water, whose errors aren't in that spread.", "in_another_continuum": {"ωB97M-V in C-PCM": -6.1}}], "free_energy's_parts_kJ_per_mol": {"ωB97M-V energy in a vacuum": -23.8, "ωB97M-V SMD solvation": 23.3, "B3LYP-D4 nuclear motion, with spin and symmetry": 30.2, "total with no outer waters": 29.7, "ωB97M-V change to the model with outer waters": -8.4, "total with 12 outer waters": 21.4}, "species": [{"species": "[Te(C₃H₂O₄)(OH)₅]⁻", "spin": "singlet", "coordination_number": 6, "shape": "octahedral", "opposite_each_other": ["OH and OH", "OH and OH", "OH and carboxyl O of C₃H₂O₄"], "bonds_to_the_centre": [{"donor": "carboxyl O of C₃H₂O₄", "B3LYP-D4_lengths_Å": [2.078], "ωB97M-V_bond_orders": [0.43]}, {"donor": "OH", "B3LYP-D4_lengths_Å": [1.935, 1.95, 1.961, 1.962, 1.972], "ωB97M-V_bond_orders": [0.68, 0.64, 0.64, 0.62, 0.61]}], "ωB97M-V_charges_e": {"Te": 2.81, "C₃H₂O₄": -1.42, "OH, on average": -0.48}, "most_positive_proton": {"on": "O", "ωB97M-V_charge_e": 0.421, "B3LYP-D4_bond_length_Å": 0.975}, "ωB97M-V_levels_eV": {"highest filled": -9.853, "lowest empty": -0.581}, "ωB97M-V_dipole_D": 17.71, "ωB97M-V_SMD_solvation_energy_kJ_per_mol": -302.6, "B3LYP-D4_zero_point_energy_kJ_per_mol": 320.6, "symmetry_number": 4, "searched": {"relaxations by the learned potential": 440, "constitutions ranked by DFT": 43, "forms that DFT began to relax": 10}, "other_forms": [{"form": "[TeO(C₃H₂O₄)(OH)₃]⁻", "spin": "singlet", "shape": "octahedral", "donors": {"carboxyl O of C₃H₂O₄": 2, "OH": 3, "O": 1}, "free_energy_above_it_with_no_outer_waters_kJ_per_mol": {"ωB97M-V": 9.7, "PBE0-D3(BJ)": 9.2, "r²SCAN-D4": 9.7, "LC-ωPBE-D3(BJ)": 8.3}}], "its_clusters_with_outer_waters": [{"hydrogen_bonds_given_to_the_outer_waters": 3, "hydrogen_bonds_taken_from_them": 7, "ωB97M-V_charge_on_them_e": -0.15, "B3LYP-D4_bonds_to_the_centre_Å": {"carboxyl O of C₃H₂O₄": [2.074], "OH": [1.929, 1.952, 1.954, 1.957, 1.975]}, "ωB97M-V_chemical_potential_less_that_with_no_outer_waters_kJ_per_mol": -3.2}]}, {"species": "C₃H₄O₄", "spin": "singlet", "the_ligands'_movable_protons_are_on": {"carboxyl O": 2}, "most_positive_proton": {"on": "O", "ωB97M-V_charge_e": 0.434, "B3LYP-D4_bond_length_Å": 0.977}, "ωB97M-V_most_negative_donor's_charge_e": -0.59, "ωB97M-V_levels_eV": {"highest filled": -10.992, "lowest empty": 0.852}, "ωB97M-V_dipole_D": 4.01, "ωB97M-V_SMD_solvation_energy_kJ_per_mol": -56.5, "B3LYP-D4_zero_point_energy_kJ_per_mol": 200.4, "symmetry_number": 1, "searched": {"relaxations by the learned potential": 352, "constitutions ranked by DFT": 2, "forms that DFT began to relax": 8}, "other_forms": [{"form": "C₃H₄O₄", "spin": "singlet", "the_ligands'_movable_protons_are_on": {"carboxyl O": 2}, "conformation": "closed by a hydrogen bond from an acidic OH to another of its oxygens", "free_energy_above_it_with_no_outer_waters_kJ_per_mol": {"ωB97M-V": -3.6, "PBE0-D3(BJ)": -7.9, "r²SCAN-D4": -8.0, "LC-ωPBE-D3(BJ)": -5.3}}], "forms_compared_with_outer_waters": {"about": "Each is from its own search, and as DFT left it. Their free energies are by ωB97M-V and the learned potential's vibrations, and are unsure by about 10 kJ/mol. ", "forms": [{"form": "C₃H₄O₄", "spin": "singlet", "the_ligands'_movable_protons_are_on": {"carboxyl O": 2}, "free_energy_kJ_per_mol": 0}, {"form": "C₃H₄O₄", "spin": "singlet", "the_ligands'_movable_protons_are_on": {"carboxyl O": 2}, "conformation": "closed by a hydrogen bond from an acidic OH to another of its oxygens", "free_energy_kJ_per_mol": 7}]}, "its_clusters_with_outer_waters": [{"hydrogen_bonds_given_to_the_outer_waters": 2, "hydrogen_bonds_taken_from_them": 4, "ωB97M-V_charge_on_them_e": 0.11, "ωB97M-V_chemical_potential_less_that_with_no_outer_waters_kJ_per_mol": 4.6}, {"hydrogen_bonds_given_to_the_outer_waters": 2, "hydrogen_bonds_taken_from_them": 5, "ωB97M-V_charge_on_them_e": 0.05, "ωB97M-V_chemical_potential_less_that_with_no_outer_waters_kJ_per_mol": -3.6}, {"hydrogen_bonds_given_to_the_outer_waters": 2, "hydrogen_bonds_taken_from_them": 3, "ωB97M-V_charge_on_them_e": 0.13, "ωB97M-V_chemical_potential_less_that_with_no_outer_waters_kJ_per_mol": 4.9}]}, {"species": "[TeO(C₃H₃O₄)₂(OH)₃]⁻", "spin": "singlet", "coordination_number": 6, "shape": "octahedral", "opposite_each_other": ["O and carboxyl O of C₃H₃O₄", "OH and OH", "OH and carboxyl O of C₃H₃O₄"], "bonds_to_the_centre": [{"donor": "carboxyl O of C₃H₃O₄", "B3LYP-D4_lengths_Å": [2.13, 2.15], "ωB97M-V_bond_orders": [0.39, 0.36]}, {"donor": "O", "B3LYP-D4_lengths_Å": [1.834], "ωB97M-V_bond_orders": [0.99]}, {"donor": "OH", "B3LYP-D4_lengths_Å": [1.957, 1.969, 1.978], "ωB97M-V_bond_orders": [0.64, 0.63, 0.6]}], "ωB97M-V_charges_e": {"Te": 2.76, "C₃H₃O₄, on average": -0.58, "OH, on average": -0.5, "O": -1.11}, "the_ligands'_movable_protons_are_on": {"carboxyl O": 2}, "most_positive_proton": {"on": "O", "ωB97M-V_charge_e": 0.434, "B3LYP-D4_bond_length_Å": 0.977}, "ωB97M-V_levels_eV": {"highest filled": -10.571, "lowest empty": -0.701}, "ωB97M-V_dipole_D": 14.71, "ωB97M-V_SMD_solvation_energy_kJ_per_mol": -305.0, "B3LYP-D4_zero_point_energy_kJ_per_mol": 468.2, "symmetry_number": 1, "searched": {"relaxations by the learned potential": 308, "constitutions ranked by DFT": 32, "forms that DFT began to relax": 9}, "other_forms": [{"form": "[TeO(C₃H₂O₄)(C₃H₃O₄)(OH)₂]⁻", "spin": "singlet", "shape": "octahedral", "donors": {"carboxyl O of C₃H₂O₄": 2, "carboxyl O of C₃H₃O₄": 1, "O": 1, "OH": 2}, "the_ligands'_movable_protons_are_on": {"carboxyl O": 1}, "free_energy_above_it_with_no_outer_waters_kJ_per_mol": {"ωB97M-V": 3.0, "PBE0-D3(BJ)": -0.1, "r²SCAN-D4": 0.4, "LC-ωPBE-D3(BJ)": -0.8}}, {"form": "[Te(C₃H₂O₄)(C₃H₃O₄)(OH)₄]⁻", "spin": "singlet", "shape": "octahedral", "donors": {"carboxyl O of C₃H₃O₄": 1, "carboxyl O of C₃H₂O₄": 1, "OH": 4}, "the_ligands'_movable_protons_are_on": {"carboxyl O": 1}, "free_energy_above_it_with_no_outer_waters_kJ_per_mol": {"ωB97M-V": 11.6, "PBE0-D3(BJ)": 14.2, "r²SCAN-D4": 12.1, "LC-ωPBE-D3(BJ)": 11.2}}], "B3LYP-D4_harmonic_wavenumbers_cm⁻¹": "42 52 54 68 71 91 94 123 133 144 148 167 183 197 211 231 246 250 268 269 279 288 302 320 434 448 465 493 542 572 574 583 584 586 607 616 670 675 679 693 768 800 808 933 944 949 954 959 967 975 1026 1152 1172 1189 1239 1241 1248 1288 1316 1327 1353 1390 1402 1405 1425 1657 1666 1733 1756 3079 3094 3144 3171 3226 3282 3364 3693 3734", "B3LYP-D4_atoms_Å": "Te 0.000 0.000 0.000; O -2.862 -0.229 -1.817; C -3.023 -0.313 -0.600; O -2.108 -0.067 0.300; C -4.347 -0.724 0.019; C -5.408 -1.046 -1.016; O -6.336 -0.292 -1.260; O -5.310 -2.202 -1.655; H -4.159 -1.600 0.660; H -4.701 0.095 0.660; O -0.544 -2.012 -0.527; C 0.104 -2.831 -1.306; O 1.270 -2.700 -1.668; C -0.746 -4.029 -1.722; C -2.159 -3.593 -2.025; O -3.077 -3.646 -1.219; O -2.294 -3.112 -3.252; H -0.285 -4.508 -2.595; H -0.765 -4.732 -0.877; O 1.885 -0.398 -0.342; O 0.042 -0.788 1.814; O -0.269 0.372 -1.915; O 0.186 1.716 0.619; H -4.497 -2.733 -1.425; H -3.207 -2.801 -3.405; H 1.923 -1.232 -0.876; H -0.051 -1.756 1.757; H -1.228 0.201 -2.115", "forms_compared_with_outer_waters": {"about": "Each is from its own search, and as DFT left it. Their free energies are by ωB97M-V and the learned potential's vibrations, and are unsure by about 10 kJ/mol. ", "forms": [{"form": "[TeO(C₃H₃O₄)₂(OH)₃]⁻", "spin": "singlet", "shape": "octahedral", "donors": {"carboxyl O of C₃H₃O₄": 2, "OH": 3, "O": 1}, "the_ligands'_movable_protons_are_on": {"carboxyl O": 2}, "free_energy_kJ_per_mol": 0}, {"form": "[Te(C₃H₂O₄)(C₃H₃O₄)(OH)₄]⁻", "spin": "singlet", "shape": "octahedral", "donors": {"carboxyl O of C₃H₃O₄": 1, "carboxyl O of C₃H₂O₄": 1, "OH": 4}, "the_ligands'_movable_protons_are_on": {"carboxyl O": 1}, "free_energy_kJ_per_mol": 8}]}, "its_clusters_with_outer_waters": [{"hydrogen_bonds_given_to_the_outer_waters": 2, "hydrogen_bonds_taken_from_them": 8, "ωB97M-V_charge_on_them_e": -0.2, "B3LYP-D4_bonds_to_the_centre_Å": {"carboxyl O of C₃H₃O₄": [2.103, 2.126], "O": [1.856], "OH": [1.941, 1.941, 1.984]}, "ωB97M-V_chemical_potential_less_that_with_no_outer_waters_kJ_per_mol": -18.7}], "the_first_cluster's_B3LYP-D4_atoms_Å": "Te 0.000 0.000 0.000; O -3.128 0.148 -1.319; C -3.042 -0.400 -0.220; O -2.000 -0.332 0.561; C -4.154 -1.235 0.382; C -5.354 -1.372 -0.532; O -6.390 -0.750 -0.334; O -5.261 -2.186 -1.562; H -3.732 -2.225 0.615; H -4.464 -0.769 1.327; O -0.567 -1.737 -1.086; C 0.190 -2.589 -1.715; O 1.415 -2.533 -1.794; C -0.618 -3.718 -2.343; C -2.030 -3.268 -2.653; O -2.976 -3.487 -1.897; O -2.128 -2.610 -3.781; H -0.103 -4.060 -3.249; H -0.649 -4.538 -1.610; O 1.812 -0.085 -0.692; O 0.437 -1.247 1.422; O -0.599 0.893 -1.667; O 0.153 1.572 0.975; H -4.371 -2.636 -1.679; H -3.088 -2.304 -4.033; H 1.916 -0.968 -1.136; H -0.321 -1.376 2.089; H -1.587 0.796 -1.720; O -7.548 0.282 -2.645; H -7.297 -0.181 -1.816; H -7.993 -0.391 -3.182; O -2.334 0.891 3.766; H -2.450 1.525 3.013; H -3.003 1.129 4.425; O -1.397 -1.668 3.237; H -1.789 -0.790 3.448; H -0.870 -1.921 4.033; O -0.201 -0.392 -4.184; H -0.820 -1.140 -4.129; H -0.251 0.022 -3.299; O -4.408 -1.836 -4.587; H -4.334 -1.725 -5.547; H -4.616 -0.927 -4.224; O -4.907 0.551 -3.493; H -5.850 0.504 -3.210; H -4.385 0.448 -2.672; O 2.089 -0.499 4.535; H 2.646 -0.114 5.228; H 1.505 0.245 4.224; O -2.272 2.629 1.655; H -2.897 2.426 0.942; H -1.402 2.280 1.333; O 0.264 -2.358 5.318; H 0.968 -1.688 5.120; H -0.068 -2.124 6.198; O 0.446 1.467 3.677; H -0.478 1.263 3.927; H 0.413 1.466 2.687; O 0.824 3.257 -2.367; H 1.277 3.418 -1.510; H 0.289 2.459 -2.187; O 1.961 3.427 0.205; H 1.718 4.232 0.687; H 1.316 2.739 0.515"}], "run_times": ["a search by a learned potential (OrbMol-v2, with a cheap continuum), with single points and forces by B3LYP-D4 in C-PCM water in PySCF, 3 runs (23 to 31 atoms): 421 to 1,511 s each on 16 vCPUs (AMD EPYC).", "relaxation of the likeliest forms by B3LYP-D4 in C-PCM water, in PySCF, 2 runs (20 atoms): 251 to 741 s each on 8 vCPUs (AMD EPYC).", "a search by a learned potential (OrbMol-v2, with a cheap continuum), with single points by B3LYP-D4 in C-PCM water in PySCF, 2 runs (3 to 11 atoms): 18 to 197 s each on 8 vCPUs (AMD EPYC).", "relaxation of the likeliest forms by B3LYP-D4 in C-PCM water, in PySCF, 3 runs (3 to 11 atoms): 17 to 144 s each on 4 vCPUs (AMD EPYC).", "vibrations by B3LYP-D4 in C-PCM water, in PySCF, 3 runs (3 to 11 atoms): 5 to 209 s each on 4 vCPUs (AMD EPYC).", "def2-TZVPD single points in PySCF, in four functionals in SMD water, and in ωB97M-V also in C-PCM and a vacuum, 11 runs (3 to 20 atoms): 11 to 1,215 s each on 4 vCPUs (AMD EPYC, Intel Xeon).", "vibrations by B3LYP-D4 in C-PCM water, in PySCF, 3 runs (17 to 25 atoms): 370 to 1,512 s each on 16 vCPUs (AMD EPYC, Intel Xeon).", "a search of outer waters by a learned potential (OrbMol-v2, with a cheap continuum), 9 runs (47 to 64 atoms): 768 to 1,645 s each on 32 vCPUs (AMD EPYC).", "relaxation with outer waters by B3LYP-D4 in C-PCM water, in PySCF, 7 runs (47 to 56 atoms): 398 to 1,853 s each on 16 vCPUs (AMD EPYC, Intel Xeon).", "vibrations with outer waters by B3LYP-D4 in C-PCM water, in PySCF, 10 runs (47 to 64 atoms): 1,719 to 7,185 s each on 32 vCPUs (AMD EPYC, Intel Xeon).", "def2-TZVPD single points in PySCF, in three functionals in SMD water (56 atoms): 1,143 s on 32 vCPUs (AMD EPYC).", "a search by a learned potential (OrbMol-v2, with a cheap continuum), with single points and forces by B3LYP-D4 in C-PCM water in PySCF (11 atoms): 156 s on 8 vCPUs (AMD EPYC).", "def2-TZVPD single points in PySCF, in three functionals in SMD water, 6 runs (47 atoms): 655 to 1,094 s each on 16 vCPUs (AMD EPYC, Intel Xeon).", "relaxation of the likeliest forms by B3LYP-D4 in C-PCM water, in PySCF (28 atoms): 959 s on 16 vCPUs (AMD EPYC).", "def2-TZVPD single points in PySCF, in four functionals in SMD water, and in ωB97M-V also in C-PCM and a vacuum, 4 runs (22 to 28 atoms): 1,144 to 1,892 s each on 8 vCPUs (AMD EPYC).", "vibrations by B3LYP-D4 in C-PCM water, in PySCF, 2 runs (28 atoms): 1,056 to 1,625 s each on 32 vCPUs (AMD EPYC, Intel Xeon).", "relaxation with outer waters by B3LYP-D4 in C-PCM water, in PySCF, 2 runs (64 atoms): 1,252 to 1,669 s each on 32 vCPUs (AMD EPYC).", "def2-TZVPD single points in PySCF, in three functionals in SMD water, 2 runs (64 atoms): 1,621 to 1,937 s each on 60 vCPUs (Intel Xeon)."]}